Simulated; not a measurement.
{"formula": "Sc8P4Se3", "space_group": "C2/m", "property": "optical response and colour of a metal", "method": {"name": "r²SCAN", "program": "dft", "known_error": "In our tests on 21 metals, its reflectance near 633 nm missed the measured one by 4 percentage points in the median, but by 19 to 28 in copper, TiN and AuAl₂, and in an earlier test by 38 in VN."}, "notes": ["The spectrum is that of independent particles, without local fields or spin–orbit coupling. The free electrons' damping isn't calculated, but taken as 0.1 eV. The transitions between bands are smeared by 0.1 eV, and their lifetimes, which would smooth peaks and dips, are left out.", "A reflectance is a flat surface's at normal incidence, and the colour is that of its mirror reflection in daylight. They and ε are means over polarisations. The film is free-standing and has that mean ε, and the sunlight is AM1.5G. The sphere is far smaller than the wavelength, and a value for a range is a mean over photon energy. The dip is the lowest clear local minimum from 390 to 750 nm, and its place is only rough.", "The lowest plasmon is taken as the first energy at which ε₁ rises through zero with an ε₂ under 2, or under 5 if that zero is sharp. The strongest peak of energy loss can lie far higher. Over 8 eV ε₁ often grazes zero, so the plasmon can be many eV wide, and another zero could have counted. Its energy hasn't been tested against measurement."], "values": {"unscreened_plasma_energy_of_free_electrons_eV": 2.87, "least_unscreened_plasma_energy_over_polarisations_eV": 2.62, "polarisation_of_plasmon_and_onset": "in the direction in which the crystal conducts best", "lowest_plasmon_eV": 17.89, "interband_onset_eV": null, "reflectance_percent": {"450 nm": 32, "550 nm": 27, "633 nm": 29, "650 nm": 29}, "permittivity_at_633_nm": {"ε1": 3.3, "ε2": 6.7}, "dip_in_reflectance": {"wavelength_nm": 570, "reflectance_percent": 26}, "interband_ε2": {"0.5 eV": 39, "0.75 eV": 21, "1 eV": 18, "1.25 eV": 11, "1.5 eV": 8.4, "2 eV": 6.6, "3 eV": 9.0, "5 eV": 7.4}, "colour_CIELAB": {"L*": 60, "a*": 2, "b*": -6, "C*": 7}, "sunlight_absorbed_by_an_opaque_piece_percent": 57, "daylight_through_a_10_nm_film_percent": 53, "width_of_hyperbolic_range_eV": 0.0, "absorption_of_a_small_sphere_in_water_um2_per_um3": {"400 to 700 nm": 15, "700 to 1350 nm": 13}, "mean_interband_ε2_from_800_to_2500_nm": 17}, "structure": {"cell": {"a": 10.673, "b": 10.691, "c": 7.542, "beta": 134.84}, "sites": [["Sc", "4g", 0, 0.2424, 0], ["Sc", "4h", 0, 0.2413, 0.5], ["Sc", "4i", 0.2336, 0, 0.4815], ["Sc", "4i", 0.2399, 0, 0.9887], ["P", "2a", 0, 0, 0], ["P", "2c", 0, 0, 0.5], ["P", "4e", 0.25, 0.25, 0], ["Se", "2d", 0, 0.5, 0.5], ["Se", "4f", 0.25, 0.25, 0.5]], "relaxed_in": "r²SCAN", "starting_structure": "a calculated one from the Alexandria database"}, "ground_state": {"method": "r²SCAN", "program": "dft", "energy_above_hull_meV_per_atom": 62, "magnetic_order": "none"}, "notes_on_the_results": {"notes": ["The free electrons' plasma energy is 2.87 eV (3.1 at 20° from c, 2.9 along b and 2.6 at 65° from a). The plasmon is given for light polarised in the direction in which the crystal conducts best. That polarisation's ε₁ first rises through zero at 1.66 eV, but with an ε₂ of 5.5 that is too damped to count as a plasmon. The lowest zero that is sharp, or has little loss, is the plasmon at 17.89 eV.", "Up to 8 eV, the mean ε₂ of the transitions between bands has a local peak of 9.8 at 3.4 eV. For light polarised in the direction in which the crystal conducts best, the ε₂ of the transitions between bands is already over 1 at 0.3 eV, the lowest energy that is looked at, so no onset is given. A clear window, in which it stays under 1 just above the plasmon, is looked for only where the plasmon lies under 5 eV.", "At 633 nm, depending on the polarisation, the reflectance runs from 27 to 31%, a contrast of 4 points.", "Between 0.5 and 5 eV, a small sphere of it in water absorbs with its most prominent peak at 1.63 eV, where its cross-section for each volume is 21 μm² per μm³ and ε is −0.48 + 5.7i for the polarisation that absorbs most. By 5 eV that cross-section has risen further, to 48. The sphere's plasmon needs ε₁ near −3.5 and a small ε₂.", "From 5.63 eV to 6.82 eV, ε₁ is negative for one polarisation and positive for another, and that is the widest of several such stretches. But to count as hyperbolic it has to be larger in size than ε₂ in both, and no such range is 0.05 eV wide. Within that stretch it comes nearest at 6.08 eV, where ε is −0.58 + 6.5i at 19° from c and 0.35 + 6.2i at 64° from a."]}, "run_times": {"this_property": ["r²SCAN single point with independent-particle optics (15 atoms, 192 k-points, 96-point k-mesh for the optics, 207 bands, k·p interpolation between the k-points): 32 s on 16 vCPUs (AMD EPYC)."]}}